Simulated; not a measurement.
{"formula": "CuNiP2O7", "space_group": "C2", "property": "band gap", "method": {"name": "HSE06, without phonons or spin–orbit coupling", "program": "dft", "known_error": "In our tests on 44 magnetic insulators of 3d metals, HSE06 missed the measured gap, mostly an edge of absorption, by 0.7 eV on average, and was usually too wide."}, "notes": ["Whether the gap is direct is judged in the zone of the magnetic cell, which is twice as large as the crystal's primitive cell and folds its bands.", "Excitations within a partly filled d shell can absorb light far below this gap.", "The remaining notes are on the crystal's structure and ground state.", "r²SCAN binds monovalent Cu in oxides too weakly against divalent Cu and the metal, by about 0.1 eV for each Cu atom in our test against measurement. So it makes Cu₂O unstable against CuO and Cu, though the real one is stable.", "r²SCAN+U can choose the wrong magnetic order, or give one to a crystal that really has none."], "caution": "The crystal's structure or ground state is in some doubt; see the notes after the results.", "values": {"band_gap_eV": 3.5, "gap_type": "indirect, but nearly direct", "least_direct_gap_eV": 3.51, "sizes_of_the_largest_moments_within_atomic_spheres_μB": {"Ni": 1.73, "Cu": 0.8}}, "structure": {"cell": {"a": 6.587, "b": 8.198, "c": 4.51, "beta": 106.11}, "sites": [["Cu", "2a", 0, 0, 0], ["Ni", "2a", 0, 0.3746, 0], ["P", "4c", 0.2084, 0.6991, 0.4077], ["O", "2b", 0, 0.7418, 0.5], ["O", "4c", 0.1206, 0.1875, 0.282], ["O", "4c", 0.1941, 0.5412, 0.2371], ["O", "4c", 0.2314, 0.848, 0.2118]], "relaxed_in": "r²SCAN+U (U = 2.4 eV on Ni)", "starting_structure": "a calculated one from the Open Quantum Materials Database"}, "ground_state": {"method": "r²SCAN+U", "program": "dft", "energy_above_hull_meV_per_atom": 19, "band_gap_eV": 1.3, "magnetic_order": "antiferromagnetic"}, "notes_on_the_results": {"notes": ["The remaining notes are on the crystal's structure and ground state.", "The crystal lies 19 meV per atom above another structure of this formula, one built by analogy with a form of CuZnP₂O₇, in space group P-1."]}, "run_times": {"this_property": ["HSE06 single point with band energies (22 atoms, 30 k-points, bands at 4 k-points, spin-polarised): 78 s on 16 vCPUs (AMD EPYC)."]}}